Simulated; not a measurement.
{"series": "A free film of polar orthorhombic (Pca2₁) HfO2 with (010) faces, 8 layers of cations thick, bare", "what_changes": "the strain", "about": "These values are gathered from the members' own records, and the series may have further members that aren't given here. A pair of members is compared in the methods that have both. The methods disagree on it if two put it in opposite orders, each by more than any stated margin, and it's otherwise too close to tell if one is within that margin. Signs are counted likewise. A percentage is null where the mean size is within the margin. Agreement between methods doesn't show that they're right.", "quantities": [{"quantity": "the mean surface energy of its two faces, in J/m²", "methods_and_checks": ["Single points, in VASP unless another code is named, on r²SCAN+rVV10 structures that the learned potential PET-MAD searched, at 0 K with static nuclei. One-shot HSE06 is HSE06's energy and levels on r²SCAN+rVV10's orbitals, without self-consistency. r²SCAN+rVV10's bare surface energies, as means over Wulff shapes, against 17 measured on oxides, nearly all by calorimetry on powders: 28% off on average (our mark is 25%), and 7 are too large in size; the changes between them are 79% off (mark 50%), and 37 of 49 go the right way. This missed our marks. The measurements disagree too: monoclinic ZrO2 has 3.45 J/m² by its heat of solution (Radha et al., 2009), and 1.93 by that of adsorbing water (Drazin and Castro, 2015). r²SCAN+rVV10's shifts of the outer atoms, against 18 from diffraction on TiO2, Al2O3, MgO and ZnO: 64% off on average (our mark is 40%), and 12 are too large in size; 16 of 18 have the right sign. This missed our marks. A search with twice the effort, from another seed, found a lower form, by over 0.02 J/m², in 0 of 40 bare films that keep their phase. The largest gain was 0.00 J/m², or 0% of their mean surface energy. The records give the forms so found, but a film with no such start may have missed as much."], "members": [{"member": "at its crystal's own lattice", "note": "A film that we count as having left this phase is 0.14 J/m² lower in r²SCAN+rVV10. Any faces with which it leaves its phase are passed over, so its faces needn't be those that it has at other thicknesses.", "r²SCAN+rVV10": 2.33, "r²SCAN": 2.079, "PBEsol": 1.915, "LDA": 2.132, "one-shot HSE06": 1.933, "HSE06": 1.927}, {"member": "with its lattice free", "note": "It isn't the lowest form, as even at the crystal's own lattice a film that we count as having left this phase lies 0.13 J/m² lower in r²SCAN+rVV10.", "r²SCAN+rVV10": 2.319, "r²SCAN": 2.064, "PBEsol": 1.904, "LDA": 2.131, "one-shot HSE06": 1.917, "HSE06": 1.911}], "agreement": {"margin": 0.02, "all methods": {"on_each_member's_sign": {"agree": 2, "disagree": 0}, "on_each_pair's_order": {"agree": 0, "disagree": 0, "too_close_to_tell": 1}}, "r²SCAN against r²SCAN+rVV10": {"on_each_member's_sign": {"agree": 2, "disagree": 0}, "on_each_pair's_order": {"agree": 0, "disagree": 0, "too_close_to_tell": 1}, "mean_difference": -0.253, "mean_absolute_difference_as_percent_of_the_mean_size": 10.9, "mean_absolute_difference_in_changes_between_members_as_percent_of_their_mean_size": null}, "PBEsol against r²SCAN+rVV10": {"on_each_member's_sign": {"agree": 2, "disagree": 0}, "on_each_pair's_order": {"agree": 0, "disagree": 0, "too_close_to_tell": 1}, "mean_difference": -0.415, "mean_absolute_difference_as_percent_of_the_mean_size": 17.9, "mean_absolute_difference_in_changes_between_members_as_percent_of_their_mean_size": null}, "LDA against r²SCAN+rVV10": {"on_each_member's_sign": {"agree": 2, "disagree": 0}, "on_each_pair's_order": {"agree": 0, "disagree": 0, "too_close_to_tell": 1}, "mean_difference": -0.193, "mean_absolute_difference_as_percent_of_the_mean_size": 8.3, "mean_absolute_difference_in_changes_between_members_as_percent_of_their_mean_size": null}, "one-shot HSE06 against r²SCAN+rVV10": {"on_each_member's_sign": {"agree": 2, "disagree": 0}, "on_each_pair's_order": {"agree": 0, "disagree": 0, "too_close_to_tell": 1}, "mean_difference": -0.399, "mean_absolute_difference_as_percent_of_the_mean_size": 17.2, "mean_absolute_difference_in_changes_between_members_as_percent_of_their_mean_size": null}, "HSE06 against r²SCAN+rVV10": {"on_each_member's_sign": {"agree": 2, "disagree": 0}, "on_each_pair's_order": {"agree": 0, "disagree": 0, "too_close_to_tell": 1}, "mean_difference": -0.405, "mean_absolute_difference_as_percent_of_the_mean_size": 17.4, "mean_absolute_difference_in_changes_between_members_as_percent_of_their_mean_size": null}}}, {"quantity": "the film's energy over the compound's usual crystal, in meV per cation", "methods_and_checks": ["Single points, in VASP unless another code is named, on r²SCAN+rVV10 structures that the learned potential PET-MAD searched, at 0 K with static nuclei. One-shot HSE06 is HSE06's energy and levels on r²SCAN+rVV10's orbitals, without self-consistency. r²SCAN+rVV10's bare surface energies, as means over Wulff shapes, against 17 measured on oxides, nearly all by calorimetry on powders: 28% off on average (our mark is 25%), and 7 are too large in size; the changes between them are 79% off (mark 50%), and 37 of 49 go the right way. This missed our marks. The measurements disagree too: monoclinic ZrO2 has 3.45 J/m² by its heat of solution (Radha et al., 2009), and 1.93 by that of adsorbing water (Drazin and Castro, 2015). r²SCAN+rVV10's shifts of the outer atoms, against 18 from diffraction on TiO2, Al2O3, MgO and ZnO: 64% off on average (our mark is 40%), and 12 are too large in size; 16 of 18 have the right sign. This missed our marks. A search with twice the effort, from another seed, found a lower form, by over 0.02 J/m², in 0 of 40 bare films that keep their phase. The largest gain was 0.00 J/m², or 0% of their mean surface energy. The records give the forms so found, but a film with no such start may have missed as much."], "members": [{"member": "at its crystal's own lattice", "note": "A film that we count as having left this phase is 0.14 J/m² lower in r²SCAN+rVV10. Any faces with which it leaves its phase are passed over, so its faces needn't be those that it has at other thicknesses.", "r²SCAN+rVV10": 523.3, "r²SCAN": 488.7, "PBEsol": 453.4, "LDA": 486.4, "one-shot HSE06": 468.9, "HSE06": 468.2}, {"member": "with its lattice free", "note": "It isn't the lowest form, as even at the crystal's own lattice a film that we count as having left this phase lies 0.13 J/m² lower in r²SCAN+rVV10.", "r²SCAN+rVV10": 521.0, "r²SCAN": 485.5, "PBEsol": 451.1, "LDA": 486.2, "one-shot HSE06": 465.6, "HSE06": 465.0}], "agreement": {"margin": 3.0, "all methods": {"on_each_member's_sign": {"agree": 2, "disagree": 0}, "on_each_pair's_order": {"agree": 0, "disagree": 0, "too_close_to_tell": 1}}, "r²SCAN against r²SCAN+rVV10": {"on_each_member's_sign": {"agree": 2, "disagree": 0}, "on_each_pair's_order": {"agree": 0, "disagree": 0, "too_close_to_tell": 1}, "mean_difference": -35.0, "mean_absolute_difference_as_percent_of_the_mean_size": 6.7, "mean_absolute_difference_in_changes_between_members_as_percent_of_their_mean_size": null}, "PBEsol against r²SCAN+rVV10": {"on_each_member's_sign": {"agree": 2, "disagree": 0}, "on_each_pair's_order": {"agree": 0, "disagree": 0, "too_close_to_tell": 1}, "mean_difference": -69.9, "mean_absolute_difference_as_percent_of_the_mean_size": 13.4, "mean_absolute_difference_in_changes_between_members_as_percent_of_their_mean_size": null}, "LDA against r²SCAN+rVV10": {"on_each_member's_sign": {"agree": 2, "disagree": 0}, "on_each_pair's_order": {"agree": 0, "disagree": 0, "too_close_to_tell": 1}, "mean_difference": -35.8, "mean_absolute_difference_as_percent_of_the_mean_size": 6.9, "mean_absolute_difference_in_changes_between_members_as_percent_of_their_mean_size": null}, "one-shot HSE06 against r²SCAN+rVV10": {"on_each_member's_sign": {"agree": 2, "disagree": 0}, "on_each_pair's_order": {"agree": 0, "disagree": 0, "too_close_to_tell": 1}, "mean_difference": -54.9, "mean_absolute_difference_as_percent_of_the_mean_size": 10.5, "mean_absolute_difference_in_changes_between_members_as_percent_of_their_mean_size": null}, "HSE06 against r²SCAN+rVV10": {"on_each_member's_sign": {"agree": 2, "disagree": 0}, "on_each_pair's_order": {"agree": 0, "disagree": 0, "too_close_to_tell": 1}, "mean_difference": -55.5, "mean_absolute_difference_as_percent_of_the_mean_size": 10.6, "mean_absolute_difference_in_changes_between_members_as_percent_of_their_mean_size": null}}}, {"quantity": "the film's gap, in eV", "methods_and_checks": ["Single points, in VASP unless another code is named, on r²SCAN+rVV10 structures that the learned potential PET-MAD searched, at 0 K with static nuclei. One-shot HSE06 is HSE06's energy and levels on r²SCAN+rVV10's orbitals, without self-consistency. The crystals' ionisation energies in HSE06, one-shot or self-consistent, against 9 from photoemission on oxides and GaN: 7% off on average (our mark is 10%), and 3 are too large in size; the changes between them are 71% off (mark 50%), and 24 of 27 go the right way. This missed our marks. A search with twice the effort, from another seed, found a lower form, by over 0.02 J/m², in 0 of 40 bare films that keep their phase. The largest gain was 0.00 J/m², or 0% of their mean surface energy. The records give the forms so found, but a film with no such start may have missed as much. One-shot gaps are wider than self-consistent ones by 10% in TiO2, 32% in CeO2, and within 5% of them in our other compounds that had both."], "members": [{"member": "at its crystal's own lattice", "note": "A film that we count as having left this phase is 0.14 J/m² lower in r²SCAN+rVV10. Any faces with which it leaves its phase are passed over, so its faces needn't be those that it has at other thicknesses.", "r²SCAN+rVV10": 4.31, "one-shot HSE06": 5.49, "HSE06": 5.39}, {"member": "with its lattice free", "note": "It isn't the lowest form, as even at the crystal's own lattice a film that we count as having left this phase lies 0.13 J/m² lower in r²SCAN+rVV10.", "r²SCAN+rVV10": 4.3, "one-shot HSE06": 5.49, "HSE06": 5.38}], "agreement": {"margin": 0.05, "all methods": {"on_each_member's_sign": {"agree": 2, "disagree": 0}, "on_each_pair's_order": {"agree": 0, "disagree": 0, "too_close_to_tell": 1}}, "one-shot HSE06 against r²SCAN+rVV10": {"on_each_member's_sign": {"agree": 2, "disagree": 0}, "on_each_pair's_order": {"agree": 0, "disagree": 0, "too_close_to_tell": 1}, "mean_difference": 1.19, "mean_absolute_difference_as_percent_of_the_mean_size": 27.5, "mean_absolute_difference_in_changes_between_members_as_percent_of_their_mean_size": null}, "HSE06 against r²SCAN+rVV10": {"on_each_member's_sign": {"agree": 2, "disagree": 0}, "on_each_pair's_order": {"agree": 0, "disagree": 0, "too_close_to_tell": 1}, "mean_difference": 1.08, "mean_absolute_difference_as_percent_of_the_mean_size": 25.1, "mean_absolute_difference_in_changes_between_members_as_percent_of_their_mean_size": null}}}, {"quantity": "the crystal's ionisation energy through the film's faces, as their mean, in eV", "methods_and_checks": ["Single points, in VASP unless another code is named, on r²SCAN+rVV10 structures that the learned potential PET-MAD searched, at 0 K with static nuclei. One-shot HSE06 is HSE06's energy and levels on r²SCAN+rVV10's orbitals, without self-consistency. The crystals' ionisation energies in HSE06, one-shot or self-consistent, against 9 from photoemission on oxides and GaN: 7% off on average (our mark is 10%), and 3 are too large in size; the changes between them are 71% off (mark 50%), and 24 of 27 go the right way. This missed our marks. A search with twice the effort, from another seed, found a lower form, by over 0.02 J/m², in 0 of 40 bare films that keep their phase. The largest gain was 0.00 J/m², or 0% of their mean surface energy. The records give the forms so found, but a film with no such start may have missed as much. One-shot gaps are wider than self-consistent ones by 10% in TiO2, 32% in CeO2, and within 5% of them in our other compounds that had both."], "members": [{"member": "at its crystal's own lattice", "note": "A film that we count as having left this phase is 0.14 J/m² lower in r²SCAN+rVV10. Any faces with which it leaves its phase are passed over, so its faces needn't be those that it has at other thicknesses.", "r²SCAN+rVV10": 7.82, "one-shot HSE06": 8.58, "HSE06": 8.57}, {"member": "with its lattice free", "note": "It isn't the lowest form, as even at the crystal's own lattice a film that we count as having left this phase lies 0.13 J/m² lower in r²SCAN+rVV10.", "r²SCAN+rVV10": 7.87, "one-shot HSE06": 8.63, "HSE06": 8.63}], "agreement": {"margin": 0.05, "all methods": {"on_each_member's_sign": {"agree": 2, "disagree": 0}, "on_each_pair's_order": {"agree": 0, "disagree": 0, "too_close_to_tell": 1}}, "one-shot HSE06 against r²SCAN+rVV10": {"on_each_member's_sign": {"agree": 2, "disagree": 0}, "on_each_pair's_order": {"agree": 0, "disagree": 0, "too_close_to_tell": 1}, "mean_difference": 0.76, "mean_absolute_difference_as_percent_of_the_mean_size": 9.7, "mean_absolute_difference_in_changes_between_members_as_percent_of_their_mean_size": null}, "HSE06 against r²SCAN+rVV10": {"on_each_member's_sign": {"agree": 2, "disagree": 0}, "on_each_pair's_order": {"agree": 0, "disagree": 0, "too_close_to_tell": 1}, "mean_difference": 0.755, "mean_absolute_difference_as_percent_of_the_mean_size": 9.6, "mean_absolute_difference_in_changes_between_members_as_percent_of_their_mean_size": null}}}, {"quantity": "the polar shift in the film's middle, as a percentage of the crystal's", "methods_and_checks": ["Single points, in VASP unless another code is named, on r²SCAN+rVV10 structures that the learned potential PET-MAD searched, at 0 K with static nuclei. One-shot HSE06 is HSE06's energy and levels on r²SCAN+rVV10's orbitals, without self-consistency. It hasn't been checked against measurements. A search with twice the effort, from another seed, found a lower form, by over 0.02 J/m², in 0 of 40 bare films that keep their phase. The largest gain was 0.00 J/m², or 0% of their mean surface energy. The records give the forms so found, but a film with no such start may have missed as much."], "members": [{"member": "at its crystal's own lattice", "note": "A film that we count as having left this phase is 0.14 J/m² lower in r²SCAN+rVV10. Any faces with which it leaves its phase are passed over, so its faces needn't be those that it has at other thicknesses.", "r²SCAN+rVV10": 102.0}, {"member": "with its lattice free", "note": "It isn't the lowest form, as even at the crystal's own lattice a film that we count as having left this phase lies 0.13 J/m² lower in r²SCAN+rVV10.", "r²SCAN+rVV10": 100.0}]}]}